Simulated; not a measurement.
{"formula": "Sc3Au2Sn3", "space_group": "P-62m", "property": "orbital make-up of the electronic states", "method": {"name": "r²SCAN, with Löwdin's projections of the states", "program": "our DFT code", "known_error": "In our tests on 61 crystals, our DFT code and VASP agreed within 0.05 eV on a centre and 1 point on a share nine times in ten, but another choice of orbitals often changes a share by 10 to 60% of itself, and typically moves a centre by 0.1 eV, or by 0.3 for an early metal's d and 0.7 for a metal's p."}, "notes": ["Our DFT code projects the states on free atoms' orbitals, made orthogonal by Löwdin's method, and our own script averages over energy, so counts and shares are approximate.", "A shell's centre is the mean energy of the middle 80% of its filled states, over all its element's atoms, and its marks are the means around their 10% and 90% points. Its count includes its share of the bonds, so a formally empty shell has one too.", "Energies are from the Fermi level, and states are counted down to −12 eV, or −17 for Sc 3d, Sn 5s and Sn 5p. A shell may have gaps between its marks, so its centre is a mean and needn't be a level. Weight in a distant band can pull a mark far out, and the centre too.", "Densities of states are of both spins, and are converged to about 5%, except beside narrow peaks and in dips. Those at the Fermi level are averaged over about 0.1 eV, so beside a steep edge they take in its tail.", "The rest of the states lies in shells that aren't named, such as most elements' outer s, or in no orbital, as between the atoms. Most metals' empty p shells aren't projected on, so their neighbours' counts and shares take in part of that weight.", "The d shell of Sc is wide enough to take in part of the neighbours' states, so its weight in the filled states and at the Fermi level can be too high.", "These states are calculated without spin–orbit coupling, which would split Au 5d and Sn 5p."], "values": {"filled_shells": {"Sc 3d": {"electrons_per_atom": 1.9, "centre_eV": -2.27, "lower_mark_eV": -6.4, "upper_mark_eV": -0.2}, "Au 5d": {"electrons_per_atom": 9.6, "centre_eV": -5.46, "lower_mark_eV": -6.1, "upper_mark_eV": -4.3}, "Sn 5s": {"electrons_per_atom": 1.5, "centre_eV": -7.68, "lower_mark_eV": -9.8, "upper_mark_eV": -3.1}, "Sn 5p": {"electrons_per_atom": 3.0, "centre_eV": -3.13, "lower_mark_eV": -6.8, "upper_mark_eV": -0.9}}, "states_at_the_fermi_level_per_eV_per_atom": 0.55, "mean_states_per_eV_per_atom_in_ranges_from_the_fermi_level": {"−1.5 to 0 eV": 0.47, "−0.3 to 0 eV": 0.51, "0 to 0.3 eV": 0.53, "0 to 1.5 eV": 0.77}, "shares_at_the_fermi_level_percent": {"Sc 3d": 61, "Sn 5p": 19, "Au 5d": 5, "Sn 5s": 2, "the rest": 13}, "states_at_the_fermi_level_per_eV_per_atom_of_its_element": {"Sc 3d": 0.91, "Au 5d": 0.1, "Sn 5s": 0.035, "Sn 5p": 0.28}}, "structure": {"cell": {"a": 7.636, "c": 3.378}, "sites": [["Sc", "3f", 0.38, 0, 0], ["Au", "2d", "1/3", "2/3", 0.5], ["Sn", "3g", 0.7455, 0, 0.5]], "relaxed_in": "r²SCAN", "starting_structure": "a calculated one from the Alexandria database"}, "ground_state": {"method": "r²SCAN", "program": "our DFT code", "energy_above_hull_meV_per_atom": 123, "magnetic_order": "none"}, "notes_on_the_results": {"notes": ["Within 1.5 eV of the Fermi level the density of states, per eV and atom and averaged over about 0.1 eV, is highest (1.51) at the upper end of that range. Within 1.5 eV of the Fermi level it is lowest (0.32) at the lower end of that range."]}, "run_times": {"this_property": ["Our DFT code, r²SCAN single point with density of states (8 atoms, 396 k-points, 1,900-point k-mesh for the density of states): 71 s on 4 vCPUs (AMD EPYC)."]}}